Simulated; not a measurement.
{"material": "amorphous Zr₀.₈Mg₀.₂O₁.₅₄N₀.₁₇ on GaN", "family": "amorphous insulators on GaN and silicon carbide", "design": {"channel": "GaN", "host": "Zr", "guest": "Mg", "share": 0.2, "nitrogen": 0.1}, "what": "one cell of amorphous Zr₀.₈Mg₀.₂O₁.₅₄N₀.₁₇", "formula": "Mg8Zr31N6O61", "method": "Quenched from the melt with the learned potential PET-MAD, which also gave the vibrations, and relaxed with its cell in r²SCAN (our DFT code). The gap with vibrations is from one snapshot, so its difference from the gap at rest is noisy. A gap is at Γ. It passes over one filled level for every 20 anions, and up to as many empty ones that are spread over fewer than ten atoms. The optical permittivity is from r²SCAN in VASP.", "check_against_measurements": {"summary": "Barriers for holes were compared with 18 photoemission values from three groups, mostly of simple oxides on GaN. A change of insulator within one group's values was 0.63 eV off, against 1.03 eV for predicting no change, but among the metal oxides alone it was hardly better than predicting no change. Barriers for electrons failed the same check (1.6 eV off, no better than no change), and oxynitrides, the interface's own dipole and the other properties are unchecked.", "properties": {"barrier for holes": {"bar": "missed, with an error in a change of 0.63 eV, where 0.5 was allowed and predicting no change gives 1.03", "least_change_taken_as_resolved": "0.65 eV"}}, "failed": {"barrier for electrons": "an error in a change of 1.63 eV, against a bar of 0.50 and 1.60 for predicting no change"}}, "known_limit": "Against 12 measured cases on GaN and SiC, ten of this method's conduction edges were within about 0.8 eV, as often high as low. MgO's was about 3 eV too low, and that of an oxide of Al and Ti 1.5 eV too high. So a change in the barrier for electrons between insulators was no better than predicting none.", "caveats": ["By our own rule, a cell is partly crystallised if its cations' strongest Bragg peak is over half a perfect crystal's. Glassy ones have 0.15 to 0.4 of it, and some lie between.", "The hybrid's gaps of these glasses can miss those of real films by about 2 eV either way. Silica's is 9.9 eV against a measured 8.9 (Afanas'ev and Stesmans, 2000), and MgO's barriers on GaN are 2.3 eV for holes and 0.1 for electrons, against a measured 1.2 and 2.8 (Supardan and colleagues, 2019)."], "quench_ps": 13.8, "partly_crystallised": false, "density_g_cm3": 4.947, "optical_permittivity_zz": 4.396, "gap_ev": {"r2scan": 3.722, "hse06": 4.636, "dielectric_dependent_pbe0": 5.202, "dielectric_dependent_pbe0_with_vibrations": 5.118}, "cations": {"Mg": {"anions_around": 5.0, "median_bond_angstrom": 2.036}, "Zr": {"anions_around": 6.484, "median_bond_angstrom": 2.156}}, "largest_force_left_ev_angstrom": 0.036, "structure_from_learned_potential": {"lattice_angstrom": [[11.114, 0.0, 0.0], [0.0, 11.114, 0.0], [0.0, 0.0, 11.114]], "sites_fractional": [["O", 0.0137, 0.9741, 0.0488], ["Zr", 0.6427, 0.3814, 0.4905], ["O", 0.9353, 0.1918, 0.6236], ["O", 0.9154, 0.3965, 0.7893], ["Mg", 0.0299, 0.8765, 0.8205], ["Mg", 0.7809, 0.1068, 0.6171], ["Zr", 0.7821, 0.3166, 0.8818], ["Zr", 0.9721, 0.3711, 0.6091], ["Zr", 0.2949, 0.8817, 0.5905], ["Zr", 0.5095, 0.1177, 0.5938], ["O", 0.6506, 0.7487, 0.3961], ["O", 0.4833, 0.9304, 0.5736], ["O", 0.8832, 0.9584, 0.7816], ["O", 0.9535, 0.9051, 0.283], ["O", 0.4968, 0.5199, 0.3758], ["O", 0.122, 0.7831, 0.1561], ["O", 0.93, 0.7312, 0.9565], ["Zr", 0.0781, 0.6692, 0.5624], ["O", 0.3493, 0.4415, 0.7331], ["O", 0.8843, 0.9664, 0.536], ["O", 0.5521, 0.9616, 0.2197], ["N", 0.5961, 0.3012, 0.3232], ["O", 0.0768, 0.5194, 0.7007], ["Zr", 0.15, 0.4092, 0.3369], ["O", 0.6714, 0.1867, 0.5028], ["O", 0.2463, 0.086, 0.961], ["O", 0.1896, 0.2753, 0.743], ["O", 0.481, 0.3093, 0.568], ["O", 0.1157, 0.3062, 0.5045], ["N", 0.2917, 0.5128, 0.2217], ["O", 0.1257, 0.005, 0.7194], ["O", 0.5586, 0.905, 0.9195], ["Zr", 0.9071, 0.5632, 0.3428], ["Zr", 0.6398, 0.1159, 0.3175], ["Zr", 0.0072, 0.3853, 0.0938], ["Zr", 0.2014, 0.9259, 0.0405], ["O", 0.7559, 0.5742, 0.8487], ["O", 0.7294, 0.5035, 0.3416], ["O", 0.1623, 0.817, 0.9072], ["Zr", 0.8673, 0.0958, 0.0635], ["O", 0.4147, 0.7319, 0.507], ["Zr", 0.1353, 0.8861, 0.33], ["O", 0.4575, 0.7404, 0.2631], ["O", 0.1136, 0.8706, 0.5265], ["O", 0.0375, 0.5092, 0.4623], ["O", 0.351, 0.9314, 0.7609], ["O", 0.1735, 0.7069, 0.3883], ["Zr", 0.4414, 0.3755, 0.2467], ["Mg", 0.8511, 0.8311, 0.6528], ["O", 0.571, 0.5125, 0.641], ["Zr", 0.3003, 0.1156, 0.3514], ["Zr", 0.6156, 0.6278, 0.263], ["Mg", 0.5236, 0.8731, 0.7414], ["O", 0.8285, 0.7064, 0.2382], ["O", 0.3779, 0.2138, 0.1909], ["Zr", 0.182, 0.6121, 0.0967], ["Zr", 0.0442, 0.0557, 0.5637], ["O", 0.8089, 0.426, 0.0454], ["Zr", 0.3392, 0.63, 0.3612], ["O", 0.4736, 0.0861, 0.4034], ["N", 0.9049, 0.7083, 0.4851], ["Zr", 0.5129, 0.8782, 0.3951], ["Zr", 0.9206, 0.8157, 0.1072], ["O", 0.7826, 0.9247, 0.0448], ["N", 0.3044, 0.1209, 0.5738], ["O", 0.2832, 0.5134, 0.5042], ["Zr", 0.1893, 0.4406, 0.8482], ["Zr", 0.8206, 0.8407, 0.3921], ["O", 0.6222, 0.6923, 0.0864], ["O", 0.3158, 0.918, 0.4], ["Mg", 0.2334, 0.2067, 0.0908], ["O", 0.4403, 0.1919, 0.7677], ["O", 0.5818, 0.4664, 0.1516], ["Zr", 0.2854, 0.3109, 0.5803], ["Mg", 0.6635, 0.5365, 0.001], ["Zr", 0.7235, 0.9627, 0.8564], ["Mg", 0.3139, 0.7459, 0.8588], ["Zr", 0.9332, 0.5925, 0.8345], ["Zr", 0.3976, 0.5972, 0.6339], ["O", 0.2731, 0.5804, 0.9319], ["O", 0.6956, 0.8099, 0.7303], ["O", 0.639, 0.043, 0.7105], ["O", 0.8191, 0.4124, 0.5324], ["Zr", 0.5236, 0.8449, 0.0822], ["O", 0.6829, 0.9674, 0.4165], ["O", 0.4687, 0.6983, 0.7696], ["Zr", 0.2707, 0.1042, 0.7807], ["O", 0.9407, 0.2434, 0.9917], ["N", 0.7724, 0.169, 0.1992], ["O", 0.9072, 0.3796, 0.2693], ["O", 0.1787, 0.3442, 0.9958], ["Mg", 0.6423, 0.6463, 0.7412], ["O", 0.0496, 0.5236, 0.9628], ["O", 0.6059, 0.3896, 0.916], ["O", 0.9809, 0.7314, 0.7186], ["O", 0.3101, 0.3067, 0.3845], ["Zr", 0.5263, 0.3553, 0.7617], ["O", 0.3533, 0.8134, 0.0397], ["O", 0.689, 0.2917, 0.72], ["Zr", 0.7391, 0.3556, 0.2091], ["O", 0.12, 0.0672, 0.4002], ["O", 0.1188, 0.2837, 0.2117], ["O", 0.2273, 0.0089, 0.2083], ["O", 0.749, 0.1366, 0.924], ["O", 0.2443, 0.7159, 0.668], ["N", 0.0517, 0.5374, 0.2075]]}, "structure_after_r2scan": {"lattice_angstrom": [[11.276, 0.029, 0.129], [0.029, 11.021, 0.119], [0.129, 0.119, 11.03]], "sites_fractional": [["O", 0.014, 0.9722, 0.0453], ["Zr", 0.6452, 0.3806, 0.4892], ["O", 0.931, 0.1921, 0.6196], ["O", 0.9092, 0.3987, 0.7819], ["Mg", 0.0326, 0.8706, 0.8267], ["Mg", 0.7798, 0.1034, 0.6048], ["Zr", 0.7771, 0.3189, 0.8755], ["Zr", 0.9724, 0.372, 0.6058], ["Zr", 0.2884, 0.8948, 0.5988], ["Zr", 0.5115, 0.1173, 0.5918], ["O", 0.6487, 0.7468, 0.396], ["O", 0.4791, 0.9285, 0.5785], ["O", 0.8907, 0.9556, 0.7752], ["O", 0.9526, 0.9038, 0.2845], ["O", 0.4923, 0.52, 0.3699], ["O", 0.1235, 0.7836, 0.1639], ["O", 0.931, 0.7251, 0.9617], ["Zr", 0.0828, 0.6669, 0.564], ["O", 0.3508, 0.4408, 0.7341], ["O", 0.8828, 0.9654, 0.5313], ["O", 0.554, 0.9635, 0.219], ["N", 0.5932, 0.2994, 0.3188], ["O", 0.08, 0.5161, 0.7018], ["Zr", 0.1537, 0.4133, 0.338], ["O", 0.6723, 0.1889, 0.4974], ["O", 0.2447, 0.0873, 0.9658], ["O", 0.1936, 0.2739, 0.7491], ["O", 0.482, 0.3097, 0.5664], ["O", 0.1213, 0.3082, 0.5104], ["N", 0.289, 0.5163, 0.2231], ["O", 0.137, 0.9984, 0.7177], ["O", 0.5649, 0.9085, 0.9193], ["Zr", 0.9007, 0.5541, 0.3508], ["Zr", 0.6384, 0.114, 0.3124], ["Zr", 0.0064, 0.3814, 0.0978], ["Zr", 0.2015, 0.9243, 0.0446], ["O", 0.7548, 0.5775, 0.8417], ["O", 0.7222, 0.5004, 0.3395], ["O", 0.1613, 0.8092, 0.9177], ["Zr", 0.8682, 0.0954, 0.0562], ["O", 0.4205, 0.7286, 0.5023], ["Zr", 0.1307, 0.8879, 0.3355], ["O", 0.4593, 0.7444, 0.2607], ["O", 0.1091, 0.8676, 0.5314], ["O", 0.038, 0.5086, 0.463], ["O", 0.352, 0.93, 0.771], ["O", 0.1759, 0.7079, 0.3922], ["Zr", 0.4415, 0.3753, 0.2462], ["Mg", 0.8581, 0.8258, 0.6514], ["O", 0.5694, 0.5144, 0.6348], ["Zr", 0.3007, 0.1146, 0.3565], ["Zr", 0.6138, 0.6289, 0.262], ["Mg", 0.5243, 0.8745, 0.7454], ["O", 0.8283, 0.7037, 0.243], ["O", 0.3754, 0.2136, 0.193], ["Zr", 0.178, 0.6126, 0.0981], ["Zr", 0.0379, 0.0508, 0.5708], ["O", 0.8052, 0.4283, 0.0356], ["Zr", 0.3401, 0.6338, 0.3599], ["O", 0.4741, 0.0844, 0.4028], ["N", 0.9047, 0.7057, 0.4899], ["Zr", 0.5119, 0.8772, 0.3992], ["Zr", 0.9205, 0.8141, 0.1098], ["O", 0.787, 0.9226, 0.0408], ["N", 0.3095, 0.1195, 0.5768], ["O", 0.283, 0.5167, 0.5076], ["Zr", 0.19, 0.4407, 0.8506], ["Zr", 0.8177, 0.8369, 0.3941], ["O", 0.6245, 0.6969, 0.0851], ["O", 0.3134, 0.9193, 0.4047], ["Mg", 0.2312, 0.2042, 0.0988], ["O", 0.4413, 0.1906, 0.7693], ["O", 0.5796, 0.4696, 0.1465], ["Zr", 0.2886, 0.3142, 0.5814], ["Mg", 0.6604, 0.5407, 0.9948], ["Zr", 0.7286, 0.9596, 0.8508], ["Mg", 0.3157, 0.7487, 0.8612], ["Zr", 0.9315, 0.5897, 0.8366], ["Zr", 0.3969, 0.6024, 0.6356], ["O", 0.2718, 0.5796, 0.9334], ["O", 0.6994, 0.8116, 0.7271], ["O", 0.6408, 0.0445, 0.7073], ["O", 0.8257, 0.4194, 0.5189], ["Zr", 0.5227, 0.848, 0.0836], ["O", 0.6803, 0.9667, 0.4199], ["O", 0.4719, 0.6982, 0.7698], ["Zr", 0.275, 0.1064, 0.7859], ["O", 0.9434, 0.2455, 0.9898], ["N", 0.7663, 0.1701, 0.1879], ["O", 0.8972, 0.3774, 0.2628], ["O", 0.1794, 0.3441, 0.0023], ["Mg", 0.6439, 0.6466, 0.7303], ["O", 0.0469, 0.5176, 0.961], ["O", 0.6034, 0.3887, 0.9133], ["O", 0.9859, 0.7289, 0.7219], ["O", 0.3123, 0.308, 0.387], ["Zr", 0.5242, 0.3565, 0.7601], ["O", 0.3553, 0.8184, 0.0386], ["O", 0.687, 0.3015, 0.7105], ["Zr", 0.7338, 0.3571, 0.2004], ["O", 0.1197, 0.0684, 0.41], ["O", 0.1166, 0.284, 0.2208], ["O", 0.2222, 0.0117, 0.212], ["O", 0.7571, 0.1364, 0.9128], ["O", 0.2472, 0.7201, 0.6714], ["N", 0.0493, 0.5351, 0.2109]]}, "run_times": ["r²SCAN and HSE06 on the channel's crystal in our DFT code (4 atoms): 11 s on 16 vCPUs (Intel Xeon).", "melt, quench and vibrations of the glass with PET-MAD, 6 runs (106 atoms): 839 to 1,718 s each on 4 vCPUs (AMD EPYC, Intel Xeon).", "r²SCAN relaxation of the glass in our DFT code, 6 runs (106 atoms): 170 to 974 s each on 16 vCPUs (AMD EPYC, Intel Xeon).", "levels of the glass in our DFT code, once with HSE06 and twice with dielectric-dependent PBE0, 6 runs (106 atoms): 231 to 317 s each on 16 vCPUs (AMD EPYC).", "melt and quench of the insulator on the channel with PET-MAD, 10 runs (285 atoms): 745 to 1,762 s each on 16 vCPUs (AMD EPYC, Intel Xeon).", "r²SCAN relaxation of the stack in our DFT code, 10 runs (375 atoms): 302 to 993 s each on 16 vCPUs (AMD EPYC, Intel Xeon)."]}